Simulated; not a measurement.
{"material": "amorphous La₀.₉Y₀.₁O₁.₀₉N₀.₂₇ on 4H-SiC", "family": "amorphous insulators on GaN and silicon carbide", "design": {"channel": "4H-SiC", "host": "La", "guest": "Y", "share": 0.1, "nitrogen": 0.2}, "what": "band alignment of amorphous La₀.₉Y₀.₁O₁.₀₉N₀.₂₇ on 4H-SiC(0001)", "method": "The line-up is the mean of 10 stacks in r²SCAN, and the insulator's edges are the median of 6 vibrating cells in dielectric-dependent PBE0. All were quenched with the learned potential PET-MAD. The channel's edges are HSE06's, with spin–orbit coupling. The code is our DFT code, but for the channel's lattice and spin–orbit shift and the permittivity, which are VASP's. The interfaces are abrupt, with no interlayer. A stack has a gap if r²SCAN gives it over 0.3 eV at its one k-point. The others are averaged in, and the barriers are unsound if they are the majority. The optical permittivity is from r²SCAN in VASP.", "check_against_measurements": {"summary": "Barriers for holes were compared with 18 photoemission values from three groups, mostly of simple oxides on GaN. A change of insulator within one group's values was 0.63 eV off, against 1.03 eV for predicting no change, but among the metal oxides alone it was hardly better than predicting no change. Barriers for electrons failed the same check (1.6 eV off, no better than no change), and oxynitrides, the interface's own dipole and the other properties are unchecked.", "properties": {"barrier for holes": {"bar": "missed, with an error in a change of 0.63 eV, where 0.5 was allowed and predicting no change gives 1.03", "least_change_taken_as_resolved": "0.65 eV"}}, "failed": {"barrier for electrons": "an error in a change of 1.63 eV, against a bar of 0.50 and 1.60 for predicting no change"}}, "known_limit": "Against 12 measured cases on GaN and SiC, ten of this method's conduction edges were within about 0.8 eV, as often high as low. MgO's was about 3 eV too low, and that of an oxide of Al and Ti 1.5 eV too high. So a change in the barrier for electrons between insulators was no better than predicting none.", "caveats": ["By our own rule, a cell is partly crystallised if its cations' strongest Bragg peak is over half a perfect crystal's. Glassy ones have 0.15 to 0.4 of it, and some lie between.", "The hybrid's gaps of these glasses can miss those of real films by about 2 eV either way. Silica's is 9.9 eV against a measured 8.9 (Afanas'ev and Stesmans, 2000), and MgO's barriers on GaN are 2.3 eV for holes and 0.1 for electrons, against a measured 1.2 and 2.8 (Supardan and colleagues, 2019)."], "percent_of_stacks_with_a_gap": 100.0, "channel_gap_ev": 3.137, "values": {"electron_barrier_ev": -0.089, "hole_barrier_ev": 0.291, "insulator_gap_ev": 3.339, "density_g_cm3": 5.736, "optical_permittivity": 4.668}, "standard_errors_of_sampling": {"electron_barrier_ev": 0.133, "hole_barrier_ev": 0.083, "insulator_gap_ev": 0.114, "density_g_cm3": 0.035, "optical_permittivity": 0.027}, "partly_crystallised_but_counted_with_the_rest": {"stacks": "2 of 10", "cells_of_the_glass": "0 of 6"}, "definitions": "The barrier for holes is the channel's valence edge less the insulator's, and that for electrons is the insulator's conduction edge less the channel's. By our own rule, the glass's valence edge passes over one filled level for every 20 anions, which in oxides usually puts it 0.2 to 0.7 eV under the highest, and with nitrogen can put it further. Its conduction edge passes over up to as many empty levels that are spread over fewer than ten atoms.", "run_times": ["r²SCAN and HSE06 on the channel's crystal in our DFT code (8 atoms): 8 s on 16 vCPUs (Intel Xeon).", "melt, quench and vibrations of the glass with PET-MAD, 6 runs (92 atoms): 2,166 to 2,359 s each on 4 vCPUs (AMD EPYC).", "r²SCAN relaxation of the glass in our DFT code, 6 runs (92 atoms): 174 to 456 s each on 16 vCPUs (AMD EPYC).", "levels of the glass in our DFT code, once with HSE06 and twice with dielectric-dependent PBE0, 6 runs (92 atoms): 299 to 499 s each on 16 vCPUs (AMD EPYC, Intel Xeon).", "melt and quench of the insulator on the channel with PET-MAD, 10 runs (271 atoms): 643 to 1,939 s each on 16 vCPUs (AMD EPYC, Intel Xeon).", "r²SCAN relaxation of the stack in our DFT code, 10 runs (367 atoms): 339 to 830 s each on 16 vCPUs (AMD EPYC, Intel Xeon)."]}